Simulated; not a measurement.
{"formula": "Bi2TeSe2", "space_group": "R-3m", "property": "point defect", "of": {"defect": "Pb on Bi's site"}, "method": {"name": "DD-RSH-CAM supercell at one k-point, with the atoms held where r²SCAN+rVV10 left them after a search in PBEsol, and corrected for its size", "program": "VASP 6.6.1, with our DFT code for the band gap and the permittivities, and pydefect 0.10.1 for the correction", "known_error": "Four deep acceptors' levels were 0.4 to 1.2 eV deeper than measured."}, "notes": ["Charges from +1 to −1 were calculated, in a supercell of 50 atoms whose images lie 11.2 Å apart. There, at one mean-value k-point, away from Γ, VASP relaxed six defect structures with PBEsol, and then, with r²SCAN+rVV10, the best at each charge that the defect held. A relaxation stops, often at its first step in the second functional, once it is predicted to gain under 4 meV more in the first or 8 meV in the second, and that gain is counted. One that runs out of steps may have up to 50 meV left. The size correction (after Kumagai and Oba) uses a static permittivity of 16 to 104 by axis.", "Spin–orbit coupling is left out, and could move a level in the 6p shell of Pb by half an eV or more, though hardly one in its 6s shell.", "Only the nearest neighbours are listed, so longer bonds may be left out.", "A shallow level's depth isn't the hybrid's own, since the model takes its mass and permittivity from the study in r²SCAN.", "The remaining notes are on the crystal's structure and ground state.", "The ground state's two gaps alone don't show whether spin–orbit coupling has inverted the bands.", "Without spin–orbit coupling, the gap in r²SCAN+rVV10 of a compound of Pb, Bi or Po can be far wider than the real one, as it is in PbTe and Bi₂Te₃.", "With spin–orbit coupling a gap in r²SCAN+rVV10 is usually too narrow, unless the bands are inverted, so it needn't be nearer the real one than the gap without."], "caution": "The crystal's structure or ground state is in some doubt; see the notes after the results.", "values": {"host_band_gap_eV": 1.08, "stable_charges": [0, -1], "transition_levels": [{"charges": "0/-1", "above_valence_band_eV": 0.0, "below_conduction_band_eV": 1.08, "kind": "shallow acceptor"}]}, "structure": {"cell": {"a": 4.236, "c": 29.873}, "sites": [["Bi", "6c", 0, 0, 0.4043], ["Te", "3a", 0, 0, 0], ["Se", "6c", 0, 0, 0.2122]], "relaxed_in": "r²SCAN+rVV10", "starting_structure": "a calculated one from the Materials Project"}, "ground_state": {"method": "r²SCAN+rVV10", "program": "our DFT code", "energy_above_hull_meV_per_atom": 41, "magnetic_order": "none"}, "notes_on_the_results": {"notes": ["VASP then ran DD-RSH-CAM on three of the defect's structures and on the perfect cell, with the atoms held. Those are the states that were stable in r²SCAN or might become so, and the hybrid hasn't tested any other charge. The valence-band top is the perfect cell's highest level, moved by r²SCAN's step from its k-point to the true top, and the gap of 1.1 eV is DD-RSH-CAM's by our DFT code. These values leave out spin–orbit coupling, which narrows the ground state's gap by 0.92 eV. DD-RSH-CAM's share of exact exchange falls from 100% at short range to 5% at long range, which is the inverse of the crystal's electronic permittivity, and is half way between at 0.4 Å.", "As the Fermi level rises through the gap, the defect's charge goes from 0 to −1. (0/−1) is shallow: no deeper state of its hole was found, and a hydrogen-like model with a calculated band mass of 0.39 free-electron masses binds it by under 0.01 eV. No positive state was found to be stable in the gap (though the crossing (+1/−1) lies only 0.03 eV inside the valence band).", "Counting from the valence-band top, the study from r²SCAN+rVV10's energies, in HSE06's gap of 1.2 eV, has (0/−1) shallow, under 0.01 eV from the valence-band top by a hydrogen-like model.", "At a charge of −1, it has 3 Se at 2.96 Å and 3 Te at 3.32 Å, where Bi had 3 Se at 2.87 Å and 3 Te at 3.24 Å.", "The remaining notes are on the crystal's structure and ground state.", "Another structure of this formula, one from the Materials Project in space group R3m, lies 40 meV per atom below the crystal."]}, "run_times": {"this_property": ["Our DFT code, r²SCAN DFPT permittivity and Born charges with their ground state (5 atoms, 200 k-points, 1,350-point k-mesh for the density and further k-points of its own for the field's response): 5 s on one H100 GPU.", "Our DFT code, RPA@r²SCAN dielectric matrix at one q-point with its ground state (5 atoms, 4 k-points, 645 empty bands, 150 eV screening cutoff): 7 s on 16 vCPUs (AMD EPYC).", "Our DFT code, DD-RSH-CAM single point (5 atoms, 100 k-points): 24 s on 16 vCPUs (AMD EPYC).", "Our DFT code, DD-RSH-CAM's screened stand-in single point with band energies (5 atoms, 100 k-points, bands at 6 k-points): 64 s on 16 vCPUs (AMD EPYC).", "Our DFT code, r²SCAN single point, 2 runs (5 atoms): 6 s (81 k-points) and 6 s (338 k-points) on 4 vCPUs (Intel Xeon).", "Our DFT code, r²SCAN single point with band energies, 4 runs (5 atoms): from 5 s (121 k-points, bands at 4 k-points) to 8 s (81 k-points, bands at 59 k-points) on 4 vCPUs, summing to 26 s.", "Our DFT code, HSE06 single point with band energies (5 atoms, 100 k-points, bands at 7 k-points): 65 s on 16 vCPUs (AMD EPYC).", "Our DFT code, r²SCAN DFPT Γ-point phonons, permittivity and Born charges with their ground state (5 atoms, 200 k-points, 1,350-point k-mesh for the density and further k-points of its own for the field's response): 44 s on 16 vCPUs (AMD EPYC).", "pydefect, finite-size charge corrections, 8 runs: 2 to 4 s each on 4 vCPUs (AMD EPYC), summing to 23 s.", "Its runs, timed or not, include those on the perfect crystal, and the semilocal search for the defect's structures."]}}